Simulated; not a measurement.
{"formula": "Na10SrSi12", "space_group": "I-43m", "property": "refractive index and optical absorption", "method": {"name": "r²SCAN by independent particles, moved to HSE06's gap, without excitons, local fields, phonons or spin–orbit coupling", "program": "dft", "known_error": "In our tests on 54 crystals with direct gaps over 1.2 eV, it missed the refractive index measured below the gap by 3% on average, while Abbe numbers were about a quarter too high, and absorption near the edge was often only half the measured."}, "notes": ["The onsets share the error of HSE06's gap. In our tests on 150 semiconductors to which it gave 1 to 4 eV, HSE06 missed the measured gap by 0.3 eV on average, and was up to about 1 eV too narrow in ionic ones.", "The remaining notes are on the crystal's structure and ground state.", "The gap in r²SCAN is typically 20 to 30% too narrow, by our tests."], "caution": "Some of these results are doubtful; see the notes after them.", "values": {"refractive_index_at_long_wavelengths": 3.37, "electronic_permittivity": 11.3, "refractive_index_at_589_nm": 4.17, "abbe_number": null, "onset_of_direct_absorption_at_1_per_μm_eV": 1.52, "onset_above_band_gap_eV": 0.16, "onset_of_direct_absorption_at_10_per_μm_eV": 1.8, "direct_absorption_at_589_nm_per_μm": 25, "efficiency_of_an_ideal_solar_cell_0.5_μm_thick_by_direct_absorption_percent": 27.9}, "structure": {"cell": {"a": 10.22}, "sites": [["Na", "8c", 0.2001, 0.2001, 0.2001], ["Na", "12d", 0.25, 0.5, 0], ["Sr", "2a", 0, 0, 0], ["Si", "24g", 0.0866, 0.0866, 0.7374]], "relaxed_in": "r²SCAN", "starting_structure": "a guess, made by putting other elements into another crystal's structure, and relaxing or resizing it with learned potentials"}, "ground_state": {"method": "r²SCAN", "program": "dft", "energy_above_hull_meV_per_atom": 61, "magnetic_order": "none"}, "notes_on_the_results": {"notes": ["Every transition is moved up by 0.22 eV, which makes the least direct gap 1.47 eV, as in HSE06. The band gap in HSE06 is 1.36 eV, and without phonons nothing is absorbed between the two.", "The transition across r²SCAN's least direct gap, at N, is weak: its Kane energy 2|p|²/m is 0.15 eV, as a mean over polarisations. That is summed over the 2 transitions within about 0.03 eV of the lowest. The first transition at that point whose mean Kane energy is 1 eV or more lies 1.13 eV higher.", "Up to 8 eV, the mean ε₂, smoothed by 0.1 eV, has peaks of 19 at 2.9 eV, 21 at 3.3 eV and 16 at 4.2 eV.", "Light of 589 nm lies above the direct gap, so the index there is the real part of a complex one, which we haven't tested and which can change fast with the wavelength. The index rises by 0.0156 from 656 to 486 nm, for an Abbe number of 203.2, which doesn't count, since the crystal absorbs at or near those wavelengths.", "Sunlight (AM1.5G) offers 34.2 mA/cm² above the band gap of 1.36 eV, of which a film 500 nm thick on a mirror, with no reflection at its front, absorbs 28.5 by direct transitions. With only the radiative loss of a perfect absorber with that gap, a film's efficiency would be 27.9%."]}, "run_times": {"this_property": ["HSE06 single point with band energies (23 atoms, 3×3×3 k-mesh, bands at 4 k-points): 75 s on 16 vCPUs (Intel Xeon).", "r²SCAN single point with independent-particle optics (23 atoms, 32 k-points, 178 bands, k·p interpolation between the k-points): 81 s on 4 vCPUs (Intel Xeon).", "r²SCAN single point with independent-particle optics (23 atoms, 32 k-points, 1 k-point for the optics, 39 empty bands): 30 s on 4 vCPUs (Intel Xeon).", "Together these used 27 vCPU-minutes."]}}